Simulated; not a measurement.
{"reaction": "[InCl2(NH2)]2 → 2 InCl2(NH2)", "what": "Splitting the dimer of amidodichloroindium, in the gas", "ligands": {"NH2": "amido"}, "about": "Each species is calculated as one uncharged molecule in vacuum, in its lowest form found, whatever its form in a real solid, liquid or vapour. Molecules are chosen to fill series, and some have never been made.", "series": ["Splitting the dimer of MCl2(NH2), in the gas", "Splitting the dimer of In(NH2)Z2, in the gas", "Splitting the dimer of InCl2Z, in the gas"], "method": {"program": "The DFT code, in Gaussian basis sets, with all electrons and scalar relativity (X2C).", "structures": "Shapes, conformers and spins were searched with the learned potential OrbMol-v2. The lowest few of each spin were then relaxed in PBE0-D3(BJ), which also gave the harmonic vibrations. That used x2c-TZVPPall on C and H, and the energies' basis on other atoms.", "energies": "Single points on those structures, each with a search for lower electronic states, in x2c-TZVPPall (quadruple zeta from K on) with added diffuse functions, and with no counterpoise correction. Open shells are unrestricted, and so is a singlet where that lowers it. Each species has the spin that is lowest in ωB97M-V, which is the main method. ωB97M(2) is a double hybrid.", "CCSD(T)": "On restricted Hartree–Fock orbitals, in x2c-TZVPPall, plus MP2's change on going to x2c-QZVPPall with added diffuse functions. Hf to Hg instead have cc-pwCVTZ-PP and cc-pwCVQZ-PP, with core potentials. The valence is correlated, with any shells just under it, and the rest is frozen. It isn't extrapolated to a complete basis.", "thermal_terms": "An ideal gas at 1 bar, of rigid rotors with PBE0-D3(BJ)'s unscaled harmonic vibrations. The entropy of modes under about 100 cm⁻¹ is damped by Grimme's formula. Only one conformer counts, so entropies and free energies of floppy molecules are rough. All the methods share these terms, and the spin–orbit shift.", "charges_and_bond_orders": "Intrinsic charges and spin populations come from the DFT code's own form of intrinsic atomic orbitals, and bond orders are Wiberg–Mayer indices in similar orbitals.", "spin_orbit_coupling": "Its shift is that of self-consistent two-component PBE0, in a triple-zeta basis with spin–orbit core potentials on heavy atoms. A light degenerate radical has its first-order lowering instead, and a free F, Cl or Br atom has its hydride's shift plus that lowering (an atom's from the DFT code's built-in PBE atom)."}, "check_against_measurements": "This reaction counts as unchecked, as the check had too few cases like it. On 20 measured enthalpies of splitting dimers (halides of Li, Na, K, Al, Ga, In, Sn and Fe, and Al2Me6), ωB97M-V is off by a mean of 5 kJ/mol (3.1%), and passes the marks that were set beforehand.", "check_of_the_search": "Of 139 random reactions that were searched again, with 2.5 times the effort and other random starts, 0 of 263 species and 2 of 32 saddles came out over 4 kJ/mol lower. The largest fall in a barrier was 41 kJ/mol (13%). The reaction enthalpies moved by a mean of 0.1 kJ/mol (0.04%). That leaves out 1 whose repeat hadn't ended.", "products_less_reactants": {"enthalpy_at_298_K_kJ_per_mol": {"ωB97M-V": 240.3, "PBE0-D3(BJ)": 237.0, "r²SCAN-D4": 239.2, "ωB97M(2)": 245.2, "CCSD(T)": 243.2}, "agreement": "The 5 values agree on its sign. They span 8 kJ/mol, or 3% of ωB97M-V's.", "its_parts_kJ_per_mol": {"ωB97M-V electronic energy": 250.5, "spin–orbit shift": -0.2, "PBE0-D3(BJ) zero-point energy": -11.6, "heating to 298 K": 1.6}, "PBE0-D3(BJ)_entropy_at_298_K_J_per_mol_K": 219, "ωB97M-V_Gibbs_energy_at_1_bar_kJ_per_mol": {"298 K": 175, "500 K": 128, "700 K": 80}, "D3(BJ)_dispersion's_part_of_PBE0's_value_kJ_per_mol": 18.9}, "ceilings_on_the_rate": {"method": "A rough ceiling, as no path was searched: the equilibrium constant, times the rate at which the two products would rejoin if every collision of hard spheres 5 Å across did so, and at most kT/h. A barrier to rejoining, a change of spin or the need to line up makes the real rate lower, perhaps by powers of ten. It's the forward rate alone, in the high-pressure limit, so a small molecule at a reactor's pressure can be far slower, and a surface far faster. The rates aren't checked against measurements, and an error of 10 kJ/mol changes one 8-fold at 300 °C. The methods share their entropies, whose error can be tenfold too, and isn't in the spread.", "200 °C": {"log10_of_the_rate_per_s": {"ωB97M-V": -5.5, "PBE0-D3(BJ)": -5.1, "r²SCAN-D4": -5.4, "ωB97M(2)": -6.0, "CCSD(T)": -5.8}, "spread_across_methods_in_powers_of_ten": 0.9, "in_ωB97M-V": {"set_by": "the products' parting", "ΔH_kJ_per_mol": 239, "log10_of_the_prefactor_of_exp(−ΔH/RT)_per_s": 20.9}}, "300 °C": {"log10_of_the_rate_per_s": {"ωB97M-V": -0.8, "PBE0-D3(BJ)": -0.5, "r²SCAN-D4": -0.7, "ωB97M(2)": -1.3, "CCSD(T)": -1.1}, "spread_across_methods_in_powers_of_ten": 0.7, "in_ωB97M-V": {"set_by": "the products' parting", "ΔH_kJ_per_mol": 238, "log10_of_the_prefactor_of_exp(−ΔH/RT)_per_s": 20.9}}, "400 °C": {"log10_of_the_rate_per_s": {"ωB97M-V": 2.5, "PBE0-D3(BJ)": 2.8, "r²SCAN-D4": 2.6, "ωB97M(2)": 2.1, "CCSD(T)": 2.3}, "spread_across_methods_in_powers_of_ten": 0.6, "in_ωB97M-V": {"set_by": "the products' parting", "ΔH_kJ_per_mol": 237, "log10_of_the_prefactor_of_exp(−ΔH/RT)_per_s": 20.9}}}, "species": [{"species": "[InCl2(NH2)]2", "name": "amidodichloroindium dimer", "formula": "H4Cl4In2N2", "spin": "singlet", "starts_relaxed": {"by the learned potential": 64, "by DFT, until clearly higher": 1}, "in_PBE0-D3(BJ)": {"bonds_to_the_centre": [{"ligand": "Cl", "count": 4, "distances_Å": {"In–Cl": 2.32}, "bond_order": 0.87, "relaxed_force_constant_N_per_m": 209, "ligand's_intrinsic_charge_e": -0.39}, {"ligand": "NH2", "count": 2, "binds": "bridging", "distances_Å": {"In–N": [2.184, 2.185]}, "sum_of_those_bonds'_orders": 1.05, "ligand's_intrinsic_charge_e": -0.26}], "angles_degrees": {"Cl–In–Cl": [124], "Cl–In–N": [110], "N–In–N": [84]}, "distance_between_the_centres_Å": 3.238, "bond_order_between_the_centres": 0.04, "centre's_charge_e": {"intrinsic": 1.04, "Bader": 1.67}, "dipole_moment_D": 0.0, "highest_filled_level_eV": -8.92, "orbital_gap_eV": 6.69, "zero_point_energy_kJ_per_mol": 155.2, "entropy_at_298_K_J_per_mol_K": 489, "strongest_harmonic_infrared_bands_[cm⁻¹,km/mol]": [[384, 114], [436, 143], [602, 100], [847, 205], [1559, 77]], "atoms_Å": "In 0.000 0.000 0.000; Cl -1.302 0.694 1.791; Cl 1.027 -2.076 -0.124; N 1.395 1.577 -0.583; H 2.349 1.252 -0.695; H 1.422 2.355 0.067; In 0.408 2.050 -2.474; Cl 1.710 1.354 -4.263; Cl -0.618 4.127 -2.352; N -0.989 0.476 -1.889; H -1.015 -0.302 -2.538; H -1.943 0.801 -1.777"}}, {"species": "InCl2(NH2)", "name": "amidodichloroindium", "formula": "H2Cl2InN", "spin": "singlet", "starts_relaxed": {"by the learned potential": 24, "by DFT, until clearly higher": 3}, "in_PBE0-D3(BJ)": {"bonds_to_the_centre": [{"ligand": "Cl", "count": 2, "distances_Å": {"In–Cl": 2.31}, "bond_order": 0.9, "relaxed_force_constant_N_per_m": 216, "ligand's_intrinsic_charge_e": -0.37}, {"ligand": "NH2", "count": 1, "distances_Å": {"In–N": 2.002}, "bond_order": 0.95, "relaxed_force_constant_N_per_m": 258, "ligand's_intrinsic_charge_e": -0.33}], "angles_degrees": {"Cl–In–Cl": [117], "Cl–In–N": [121]}, "centre's_charge_e": {"intrinsic": 1.07, "Bader": 1.62}, "dipole_moment_D": 2.83, "highest_filled_level_eV": -8.13, "orbital_gap_eV": 5.95, "zero_point_energy_kJ_per_mol": 71.8, "entropy_at_298_K_J_per_mol_K": 354, "strongest_harmonic_infrared_bands_[cm⁻¹,km/mol]": [[382, 78], [446, 128], [634, 38], [809, 34], [3673, 29]], "atoms_Å": "In 0.000 0.000 0.000; Cl 0.359 -2.025 -1.051; Cl 1.663 1.591 -0.189; N -1.755 0.426 0.864; H -1.732 1.148 1.571; H -2.277 -0.366 1.209"}}], "notes_on_the_results": {"remarks": ["The dimer is bridged by 2 NH2."]}, "run_times": ["search over shapes, conformers and spins, with the learned potential OrbMol-v2, 2 runs (6 to 12 atoms): 25 to 110 s each on 4 vCPUs (AMD EPYC).", "PBE0-D3(BJ) relaxations and vibrations, in the DFT code (12 atoms): 736 s on 8 vCPUs (AMD EPYC).", "single points in four functionals, with PBE0's charges and bond orders, in the DFT code (12 atoms): 137 s on 8 vCPUs (AMD EPYC).", "PBE0-D3(BJ) relaxations and vibrations, in the DFT code (6 atoms): 189 s on 4 vCPUs (AMD EPYC).", "single points in four functionals, with PBE0's charges and bond orders, in the DFT code (6 atoms): 61 s on 4 vCPUs (AMD EPYC).", "PBE0 single points without and with spin–orbit coupling, in the DFT code (12 atoms): 17 s on 8 vCPUs (AMD EPYC).", "CCSD(T) in a triple-zeta basis, and MP2 in a quadruple-zeta one, in the DFT code (12 atoms): 302 s on 16 vCPUs (AMD EPYC).", "PBE0 single points without and with spin–orbit coupling, in the DFT code (6 atoms): 10 s on 4 vCPUs (AMD EPYC).", "CCSD(T) in a triple-zeta basis, and MP2 in a quadruple-zeta one, in the DFT code (6 atoms): 21 s on 8 vCPUs (AMD EPYC)."]}